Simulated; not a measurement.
{"formula": "V3PdAg", "space_group": "I4mm", "property": "magnetic ordering temperature, exchange couplings and magnons", "method": {"name": "r²SCAN linear response, with a classical Monte Carlo", "program": "The DFT code and UppASD 6.0.2"}, "notes": ["The spins are turned slightly, with all the electrons free to relax, and the energy is mapped on E = −Σ J e·e over pairs of unit vectors, so a positive J favours parallel spins.", "The Curie–Weiss temperature is much rougher than an ordering temperature, and can have the wrong sign where couplings compete.", "A coupling's neighbours are the number of such pairs that an atom of its first site has, on average.", "An element's sites are numbered as they come in the structure.", "The remaining notes are on the crystal's structure and ground state.", "r²SCAN can give a metal moments that are too large, or that the real one lacks, and can choose the wrong order.", "r²SCAN's large moments on V made several metals' volumes over 5% too large in our tests."], "caution": "Some of these results are doubtful; see the notes after them.", "structure": {"cell": {"a": 3.023, "c": 16.025}, "sites": [["V", "2a", 0, 0, 0], ["V", "2a", 0, 0, 0.1761], ["V", "2a", 0, 0, 0.5865], ["Pd", "2a", 0, 0, 0.7719], ["Ag", "2a", 0, 0, 0.3883]], "relaxed_in": "r²SCAN", "starting_structure": "a calculated one from the Open Quantum Materials Database"}, "values": {"neel_temperature_K": 577, "mean_field_temperature_K": 952, "curie_weiss_temperature_K": -324, "model_keeps_the_order": true, "magnon_bandwidth_meV": 492, "fastest_magnon_speed_km_per_s": 99, "mean_spins_by_hirshfeld_partitioning_μB": {"V1": 1.59, "V2": 1.29}, "chief_couplings": [{"pair": "V1–V2", "distance_Å": 2.82, "neighbours": 1, "spins": "opposed", "J_meV": -42.7}, {"pair": "V1–V2", "distance_Å": 4.14, "neighbours": 4, "spins": "parallel", "J_meV": 28.9}, {"pair": "V1–V2", "distance_Å": 5.61, "neighbours": 4, "spins": "half opposed", "J_meV": -2.3}, {"pair": "V1–V2", "distance_Å": 7.33, "neighbours": 8, "spins": "parallel", "J_meV": -4.8}, {"pair": "V1–V1", "distance_Å": 3.02, "neighbours": 4, "spins": "opposed", "J_meV": -11.0}, {"pair": "V1–V1", "distance_Å": 6.05, "neighbours": 4, "spins": "parallel", "J_meV": -10.2}, {"pair": "V1–V1", "distance_Å": 6.76, "neighbours": 8, "spins": "opposed", "J_meV": -9.7}, {"pair": "V2–V2", "distance_Å": 3.02, "neighbours": 4, "spins": "opposed", "J_meV": -17.2}]}, "ground_state": {"method": "r²SCAN", "program": "dft", "energy_above_hull_meV_per_atom": 72, "magnetic_order": "antiferromagnetic"}, "notes_on_the_results": {"notes": ["The state that began with all its spins parallel has lost its moments, and lies 53 meV per spin above this order in r²SCAN, which is far less than parallel spins do in the model. So its spins don't follow the model, and none of these values can be relied on.", "In this calculation it is a metal. The spins of V1 and V2 are given the atoms' own moments, by Hirshfeld's partitioning, since the DFT code's figure for the moment that turns with each is much smaller, or of the other sign. The magnons depend on that choice, and are rough.", "All of one atom's couplings add up to: V1 +243, V2 +236 meV. In such a sum each counts as positive where it favours this order. The model fades them out between 12 and 24 Å, and each sum is of the faded ones, though the chief couplings are given whole. Pairs that the crystal's symmetry relates have different couplings in this order, which no Heisenberg model on a rigid lattice would give. The couplings are therefore averaged, and then add up to: V1 +249, V2 +243 meV. In the model, parallel spins lie 164 meV per spin above this order, with the structure held.", "In the model this order is stable against every small turn, so no spiral, canting or other order lies lower. That is for the averaged couplings. With those that were calculated, a small turn lowers this order's energy. But the DFT code, with all the couplings that its k-mesh gives and none faded out, warned that the order is unstable. So it is doubtful that the order holds, though the model keeps it.", "In one direction its order has next to no stiffness, since its layers or chains are hardly coupled or since couplings cancel, and a lone layer or chain of such spins never quite orders. So the Monte Carlo's figure is only an estimate: the temperature at which the order spreads across the finite sample that was simulated, or across one of its layers. Whether and where the real crystal orders would depend on its anisotropy and on quantum fluctuations, which are left out. Couplings that oppose this order cancel 35% of those that favour it. The Monte Carlo's figure is sensitive to errors in that share.", "The magnons are from linear spin-wave theory without anisotropy. The long waves' speed in the slowest direction couldn't be settled. The higher magnons would be broadened by the electrons' spin flips.", "The response is on a k-mesh of 768 points, with a smearing of 0.1 eV.", "A metal's distant couplings converge slowly. In our test on 142 metals of up to 16 atoms, by the force theorem, a k-mesh 1.5 times as fine, with the couplings faded out by 36 Å, changed the mean-field temperature by a median 1%. It changed those stiffnesses and magnon speeds that we would give as values by a median 3%, and one in ten by over 14%, and it reversed the order's stability against small turns in 9 of the metals."]}, "run_times": {"this_property": ["r²SCAN single point (10 atoms, 100 k-points, spin-polarised, light settings): 25 s on 4 vCPUs (Intel Xeon).", "r²SCAN single point with exchange couplings (10 atoms, 768 k-points, spin-polarised): 40 min on 16 vCPUs (Intel Xeon).", "UppASD, classical Heisenberg Monte Carlo temperature scan with the model's ground state and spin waves (4 spins and 3,082 couplings per cell, supercells of some thousands of spins): 11 min on 4 vCPUs (Intel Xeon).", "Together these used 11 vCPU-hours."]}}